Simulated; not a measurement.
{"formula": "CaYF5", "space_group": "C2/c", "property": "electronic permittivity and Born charges", "method": {"name": "HSE06 perturbation theory, with the ions held, on the structure from r²SCAN", "program": "dft", "known_error": "In our tests of HSE06 on 19 crystals without moments, the electronic permittivity was typically 2% from the measured one, and at worst 35% too low."}, "notes": ["The indices and the reflectance, at normal incidence, hold well below the gap and above the vibrations, and the polarisability is by Clausius and Mossotti's relation. A single permittivity is a mean over directions, and the single index and the reflectance follow from the mean electronic permittivity. The principal indices are listed lowest first, and the birefringence is their spread.", "Tensors have x along a and y in the plane of a and b, and a Born tensor is that of the atom at its site's listed position, with a row for each direction of the field. An element's sites are numbered in the structure's order.", "The remaining notes are on the crystal's structure and ground state.", "The gap of a halide in r²SCAN is typically 25 to 35% too narrow, by our tests."], "caution": "Some of these results are doubtful; see the notes after them.", "structure": {"cell": {"a": 4.204, "b": 15.231, "c": 5.536, "beta": 94.11}, "sites": [["Ca", "4e", 0, 0.1804, 0.25], ["Y", "4e", 0, 0.4222, 0.25], ["F", "4e", 0, 0.8721, 0.25], ["F", "8f", 0.0019, 0.3054, 0.9957], ["F", "8f", 0.2406, 0.4576, 0.6119]], "relaxed_in": "r²SCAN", "starting_structure": "a guess, made by putting other elements into another crystal's structure, and relaxing or resizing it with learned potentials"}, "values": {"electronic_permittivity": 2.31, "refractive_index": 1.52, "principal_refractive_indices": [1.502, 1.527, 1.529], "birefringence": 0.028, "reflectance_below_the_gap": 0.042, "electronic_polarisability_Å3_per_formula_unit": 6.41, "electronic_permittivity_tensor": [[2.29, 0, 0.04], [0, 2.33, 0], [0.04, 0, 2.3]], "born_charges_e": [{"site": "Ca", "mean": 2.45, "tensor": [[2.42, 0, 0.11], [0, 2.54, 0], [0.11, 0, 2.41]]}, {"site": "Y", "mean": 3.6, "tensor": [[3.58, 0, 0.11], [0, 3.64, 0], [0.11, 0, 3.58]]}, {"site": "F1", "mean": -1.23, "tensor": [[-1.88, 0, 0.01], [0, -0.87, 0], [0.03, 0, -0.94]]}, {"site": "F2", "mean": -1.21, "tensor": [[-1.08, 0, 0], [0.01, -1.35, -0.12], [-0.01, -0.12, -1.2]]}, {"site": "F3", "mean": -1.2, "tensor": [[-0.98, 0.25, -0.11], [0.23, -1.3, -0.22], [-0.11, -0.25, -1.32]]}]}, "ground_state": {"method": "r²SCAN", "program": "dft", "energy_above_hull_meV_per_atom": 51, "magnetic_order": "none"}, "notes_on_the_results": {"notes": ["The structure's stability wasn't tested in HSE06. In r²SCAN a vibration at Γ is imaginary, at 61i cm⁻¹."]}, "run_times": {"this_property": ["HSE06 single point (14 atoms, 15 k-points): 9 s on 16 vCPUs (Intel Xeon).", "HSE06 DFPT permittivity and Born charges with their ground state (14 atoms, 15 k-points, further k-points of its own for the field's response): 50 s on 16 vCPUs (Intel Xeon).", "Together these used 16 vCPU-minutes."]}}